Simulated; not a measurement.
{"formula": "Ga0.875V0.125N", "space_group": "P6_3mc", "property": "random alloy", "of": {"alloy": "Ga1-xVxN", "x": 0.125}, "method": {"name": "r²SCAN on a special quasirandom cell of 64 atoms, at 0 K and without the entropy of mixing; the gap is HSE06's without spin–orbit coupling, from that cell's highest filled level to its lowest empty one", "program": "The DFT code, and icet 4.0 for the arrangement", "known_error": "In our tests on 44 magnetic insulators of 3d metals, HSE06 missed the measured gap, mostly an edge of absorption, by 0.7 eV on average, and was usually too wide."}, "notes": ["The gap is that of one small arrangement, whose outermost levels may lie on a few atoms, so it can differ in a larger cell.", "The cell's spins were started in the antiferromagnetic order that was found for VN. No other start was tried, so a lower state may exist, and a real alloy's spins may be disordered. The mixing energy is taken from each end member's own lowest state, which for GaN has no moments.", "Without a U, r²SCAN's gap in a compound with moments on an open d shell can be several times too narrow, or missing.", "HSE06 can hold up the moments of an open d shell, and open a false gap in a compound that is really a metal, or make a real gap far too wide.", "r²SCAN can choose the wrong magnetic order for an end member, or give one to a crystal that really has none.", "The cell holds only 4 V atoms, so it is a rough stand-in for a random alloy.", "The distances are means over each shared site's 4 nearest atoms.", "The formation energy is relative to α-Ga, bcc V and N₂ molecules.", "Our list of phases has no other structure of this formula, so none was compared."], "structure": {"cell": {"a": 3.198, "c": 5.185}, "sites": [[{"Ga": 0.875, "V": 0.125}, "2b", "1/3", "2/3", 0], ["N", "2b", "1/3", "2/3", 0.3784]], "relaxed_in": "r²SCAN", "starting_structure": "one between the relaxed GaN and VN, both begun in the structure of GaN, which is a calculated one from the Materials Project"}, "values": {"band_gap_eV": 2.24, "mixing_energy_meV_per_atom": 66.5, "interaction_parameter_eV_per_shared_site": 1.217, "formation_energy_eV_per_atom": -0.656, "net_spin_moment_μB_per_atom": null, "mean_sizes_of_spin_moments_in_atomic_spheres_μB": {"V": 1.45}, "density_g_per_cm3": 5.89, "volume_Å3_per_atom": 11.48, "volume_above_vegards_law_percent": 2.1, "mean_nearest_neighbour_distances_Å": {"Ga–N": 1.95, "V–N": 1.98}}, "ground_state": {"method": "r²SCAN", "program": "dft", "energy_above_hull_meV_per_atom": 85}, "notes_on_the_results": {"notes": ["VN relaxes far from this structure, into space group P6_3/mmc, and the mixing energy and Vegard's law are taken from that form.", "Among measured and predicted phases the hull is of GaN (P6_3mc) and VN (P-6m2), and lies 18 meV per atom below those end members.", "The cell's net moment of 0.06 μB per atom doesn't count as a value, since it depends on how this one arrangement shares the atoms between the two directions of spin.", "The structure is the supercell's average, in GaN's symmetry, and the atoms lie up to 0.05 Å from its sites. A learned potential took the relaxation's first steps, and DFT finished it."]}, "run_times": {"this_property": ["r²SCAN single point, 36 runs: from 2 s (4 atoms, 1,008 k-points, light settings) to 2.8 min (8 atoms, 576 k-points, spin-polarised, light settings) on 4 vCPUs, summing to 12 min.", "r²SCAN single point, 6 runs (spin-polarised): from 9 s (8 atoms, 540 k-points, light settings) to 17 min (64 atoms, 5×5×5 k-mesh) on 16 vCPUs, summing to 19 min.", "r²SCAN relaxation, 11 runs: from 8 s (4 atoms, 1,029 k-points, 5 steps) to 53 s (4 atoms, 1,089 k-points, spin-polarised, 6 steps) on 4 vCPUs, summing to 4.6 min.", "r²SCAN relaxation, 12 runs: from 9 s (4 atoms, 6,400 k-points, 6 steps) to 23 min (64 atoms, 4×4×4 k-mesh, spin-polarised, 5 steps) on 16 vCPUs, summing to 49 min.", "r²SCAN single point with band energies, 2 runs (4 atoms, 245 k-points): 5 s (bands at 3 k-points) and 13 s (bands at 125 k-points) on 4 vCPUs (Intel Xeon).", "r²SCAN single point with band energies, 3 runs (spin-polarised): from 36 s (4 atoms, 6,400 k-points, bands at 390 k-points) to 40 min (64 atoms, 5×5×5 k-mesh, bands at 131 k-points) on 16 vCPUs, summing to 70 min.", "The learned potential PET-OMat, first guess at the structure, which DFT may not use (4 atoms): 8 s on 4 vCPUs (Intel Xeon).", "The learned potential PET-OMat, relaxations of the shaken end members, with the choice of their supercell (64 atoms): 19 s on 4 vCPUs (AMD EPYC).", "icet and the learned potential PET-OMat, search for a special quasirandom structure, and its relaxation to start DFT from (64 atoms): 23 s on 4 vCPUs (AMD EPYC).", "HSE06 single point with band energies (64 atoms, 8 k-points, bands at 3 k-points, spin-polarised): 12 min on 32 vCPUs (AMD EPYC).", "Together these used 44 vCPU-hours.", "Its runs, timed or not, include those on its pure end members."]}}